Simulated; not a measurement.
{"step": "CH2C* → CHC* + H*", "face": "TiN(100)", "about": "Part of a network of reactions for the thermal atomic layer deposition of TiN on itself. The slab was cut from the crystal at rev-vdW-DF2's lattice (a = 4.230 Å), and is 6.4 Å thick, with its lowest 50% of atoms held and N and Ti outermost. In rev-vdW-DF2 it had the lowest surface energy of 6 endings with the film's own formula, of 6 low-index faces that aren't polar, each in its smallest cell. In rev-vdW-DF2's tests of this slab with Cl, CO and an adatom, a finer k-mesh than the energies' moved an energy of adsorption by up to 0.03 eV (1.4%), a wider cell (where the site was the same) by 0.010 eV (0.5%), and more held layers by 0.12 eV (6.2%), where the percentages are of those energies' mean size. Its low work function can bring the program's warning of density in the vacuum, but 7.5 Å more vacuum moved the energies of NH₃, NH₂ and Br by under 0.001 eV (0.1% of their binding). Vibrations are taken on a rigid slab, so by the reduced mass the stretch of a bond to one of its N, other than H's, can be a quarter or more too low.", "method": "Plane-wave PAW DFT in our DFT code. rev-vdW-DF2 made the structures and vibrations, from starts that learned potentials proposed, and r²SCAN+rVV10, optB88-vdW and RPBE are single points on those structures. optB88-vdW is close kin to rev-vdW-DF2, so their agreement shows little, and RPBE has no dispersion, so it binds large fragments too weakly. A star marks what is adsorbed. Each fragment is alone in its cell on a clean face, where a film that grows is crowded and rough. Energies are electronic, with no zero-point energy unless they say so. The slab is Ti48N48, with its lowest 48 atoms held, in a cell of 1.07 nm² by 25 Å, with a dipole correction. Its k-mesh is 2×2 shifted for structures and 3×3 for energies, which are extrapolated from a Gaussian smearing of 0.2 eV. Each energy had a search for lower electronic states. rev-vdW-DF2's also tested for a magnet, and the other methods have spin only where it found one. Wavenumbers are with the slab held still, so by the reduced mass the stretch of a bond to one of its atoms is too low, by up to about half where that atom is much the lighter. Reactants and products are each at their lowest found, and apart, from runs that aren't among those timed here. Atoms count as bonded within 1.22 times the sum of their covalent radii plus 0.1 Å, and hollows of different stacking aren't told apart.", "search": "The learned potential PET-MAD began 18 scans and 40 guesses with the bonds half made, and refined the lowest, which it also tried at 24 other places. Another learned potential climbed from 32 copies of the lowest tops. DFT tried 4 of the lowest paths, and a lower one may exist. Moves between sites and conformers are taken to be faster than the step. One calculator jumped between all these structures, which is the likely cause of any warning on its trajectory's energy.", "known_errors": ["Against 15 barriers of small molecules on Ru, Rh, Ir and NiAl, derived from measurements (three are those of functionals that match molecular beams, one of them RPBE), the mean absolute error was 0.41 eV (46% of the mean size) in rev-vdW-DF2, 0.50 (55%) in r²SCAN+rVV10, 0.35 (39%) in optB88-vdW and 0.16 (18%) in RPBE. On average rev-vdW-DF2 put the 7 from the gas 0.56 eV (77%) too low, the 5 splittings on the surface 0.29 eV (31%) too low and the 3 recombinations 0.28 eV (22%) too high. In rev-vdW-DF2, 29 differences between them of over 0.2 eV (0.87 on average) were 58% off, and 86% had the right sign. So rev-vdW-DF2 missed our pass mark (0.2 eV and 25%, with differences under 50% off and 85% right in sign). RPBE met it. Trends between faces are barely tested. No measured case had a halogen, a precursor or a large ligand, or was on Mo or a silicide.", "A random 162 steps were searched again on PET-MAD alone, about three times as hard and from another seed. In rev-vdW-DF2 its top was over 0.1 eV lower (about 14% of a typical barrier) in 24, and that much higher in 11. Only 10 of the lower ones were converged saddles that lead to the products, and those were at most 0.5 eV lower.", "As a test of the program alone, VASP made r²SCAN+rVV10 single points on the same structures for 1099 steps of smaller fragments without spin. Its barriers differed from our DFT code's by a mean 0.004 eV (0.6% of their mean size), and by at most 0.03."], "outcome": "The top is a saddle that was converged on DFT's forces, with a negative curvature along its mode. DFT relaxations from its two sides gave the structures before and after it. Those could stop at 0.05 eV/Å, so either may be a shelf and no true minimum.", "top_above_the_reactants_eV": {"rev-vdW-DF2": 1.64, "r²SCAN+rVV10": 1.49, "optB88-vdW": 1.43, "RPBE": 1.4, "range": "0.24 eV, 16% of their mean size (0.21 eV without RPBE)"}, "reaction_energy_eV": {"rev-vdW-DF2": 1.06, "r²SCAN+rVV10": 0.86, "optB88-vdW": 0.84, "RPBE": 0.67, "range": "0.39 eV, 45% of their mean size (0.22 eV without RPBE)", "signs": "agree"}, "rates": {"about": "By transition-state theory, at kT/h over the highest in free energy of the top and the two sides, with no tunnelling, diffusion or count of equivalent paths. Where two fragments meet, a constant is per site, and is to be multiplied by both coverages. The adsorbate's atoms vibrate harmonically on a rigid slab, with imaginary modes and those under 50 cm⁻¹ raised to that, which understates the entropy of what is loosely bound.", "°C": [200, 300, 400], "forward": {"rev-vdW-DF2_zero_point_change_to_the_top_eV": -0.19, "rev-vdW-DF2_prefactor_over_the_top_at_300_°C_per_s": "3.4e+13", "log10_rate_constant_per_s": {"rev-vdW-DF2": [-2.0, 0.9, 2.8], "r²SCAN+rVV10": [-0.4, 2.1, 3.9], "optB88-vdW": [0.2, 2.7, 4.4], "RPBE": [0.6, 3.0, 4.6], "range": [2.6, 2.1, 1.8], "range_without_RPBE": [2.2, 1.8, 1.6]}}, "backward": {"rev-vdW-DF2_zero_point_change_to_the_top_eV": 0.01, "rev-vdW-DF2_prefactor_over_the_top_at_300_°C_per_s": "9.0e+11", "log10_rate_constant_per_s": {"rev-vdW-DF2": [5.7, 6.7, 7.5], "r²SCAN+rVV10": [5.1, 6.3, 7.1], "optB88-vdW": [5.5, 6.6, 7.4], "RPBE": [4.1, 5.4, 6.4], "range": [1.6, 1.3, 1.1], "range_without_RPBE": [0.6, 0.4, 0.4]}}}, "in_rev-vdW-DF2": {"apart": {"CH2C*": "C to 1 N and 2 Ti; C to 1 Ti", "CHC*": "C to 1 Ti", "H*": "H to 1 Ti"}, "along_the_path": {"before": {"eV_against_the_top_on_the_structures_mesh": -0.76, "parting_C2–H4_Å": 1.15, "bonded": "C to 2 Ti; C to 1 Ti; H to 1 Ti"}, "top": {"eV_against_the_top_on_the_structures_mesh": 0.0, "parting_C2–H4_Å": 2.53, "bonded": "C to 1 Ti; H to 1 Ti"}, "after": {"eV_against_the_top_on_the_structures_mesh": -0.39, "parting_C2–H4_Å": 3.97, "bonded": "C to 1 Ti; H to 1 Ti"}}, "at_the_top": {"bonds_to_the_slab_Å": {"C1–Ti(s)": [2.13], "H4–Ti(s)": [1.75]}, "own_bonds_Å": {"C1–C2": 1.24, "C2–H3": 1.07}, "bader_charge_e": -1.07, "bader_charges_e": {"C1": -0.32, "C2": -0.44, "H3": 0.13, "H4": -0.43}, "work_function_eV": {"clean": 3.17, "with_it": 3.85}, "d_band_centre_of_the_bonded_atoms_when_clean_eV": 0.8, "largest_move_of_a_slab_atom_Å": 0.41, "wavenumbers_cm-1": "66i 90 253 275 360 519 608 635 667 1459 1911 3346", "structure_Å": "C1 0.00 0.00 2.02; C2 0.68 -0.45 2.95; H3 1.20 -0.80 3.82; H4 2.56 -1.71 1.80; Ti(s) -0.59 0.40 0.02; Ti(s) 1.87 -1.25 0.26"}}, "run_times": ["a search for a fragment's poses with the learned potential PET-MAD (100 atoms): 162 s on 16 vCPUs (Intel Xeon).", "a search for a step's saddles with the learned potential PET-MAD (100 atoms): 720 s on 16 vCPUs (Intel Xeon).", "rev-vdW-DF2 search for a saddle and its ends in our DFT code, with the learned potential PET-MAD choosing the steps, 2 runs (100 atoms): 548 to 859 s each on 16 vCPUs (AMD EPYC, Intel Xeon).", "rev-vdW-DF2 relaxation of a slab in our DFT code (96 atoms): 72 s on 16 vCPUs (Intel Xeon).", "rev-vdW-DF2 single point on a slab in our DFT code, with a search for lower electronic states, 3 runs (96 to 100 atoms): 53 to 339 s each on 16 vCPUs (AMD EPYC, Intel Xeon).", "r²SCAN+rVV10 single point on a slab in our DFT code, with a search for lower electronic states, 2 runs (96 to 100 atoms): 141 to 252 s each on 16 vCPUs (AMD EPYC, Intel Xeon).", "optB88-vdW single point on a slab in our DFT code, with a search for lower electronic states, 2 runs (96 to 100 atoms): 53 to 116 s each on 16 vCPUs (AMD EPYC, Intel Xeon).", "RPBE single point on a slab in our DFT code, with a search for lower electronic states, 2 runs (96 to 100 atoms): 95 to 125 s each on 16 vCPUs (Intel Xeon).", "searches for saddles and their ends with a learned potential, and not DFT (100 atoms): 17 s on one shared H100.", "rev-vdW-DF2 force constants of an adsorbate by finite differences in our DFT code (100 atoms): 617 s on 16 vCPUs (Intel Xeon)."]}